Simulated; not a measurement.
{"formula": "C14H15N5O4", "space_group": "P-1", "property": "refractive index and optical absorption", "method": {"name": "r²SCAN+rVV10 by independent particles, moved to HSE06's gap, without excitons, local fields, phonons or spin–orbit coupling", "program": "dft", "known_error": "In our tests on three crystals of molecules or rare-gas atoms the refractive index was 6 to 9% too high, partly because their relaxed cells are denser than the measured ones."}, "notes": ["Local fields, which are strong in a molecule or a molecular ion, would lower the index most along its bonds, and can halve the birefringence, though they hardly changed a carbonate's.", "The onsets rest on HSE06's gap, which is too narrow in such crystals, and leave out excitons, which lower a real edge and so take back much of that error, or reverse it. In our two tests, that gap lay 0.3 and 0.4 eV above the measured edge of absorption.", "Coordinates of k are in the reciprocal axes of the conventional cell."], "caution": "Some of these results are doubtful; see the notes after them.", "structure": {"cell": {"a": 4.273, "b": 12.724, "c": 13.041, "alpha": 84.15, "beta": 88.78, "gamma": 84.43}, "sites": [["C", "2i", 0.0459, 0.1578, 0.0234], ["C", "2i", 0.094, 0.5842, 0.3065], ["C", "2i", 0.1346, 0.2862, 0.264], ["C", "2i", 0.2966, 0.2331, 0.4903], ["C", "2i", 0.2787, 0.9298, 0.683], ["C", "2i", 0.2887, 0.2984, 0.9282], ["C", "2i", 0.3108, 0.6239, 0.2288], ["C", "2i", 0.3303, 0.9036, 0.5839], ["C", "2i", 0.351, 0.405, 0.9192], ["C", "2i", 0.3636, 0.1979, 0.3033], ["C", "2i", 0.3765, 0.7302, 0.219], ["C", "2i", 0.388, 0.3461, 0.4883], ["C", "2i", 0.4274, 0.2306, 0.8583], ["C", "2i", 0.4507, 0.5572, 0.158], ["H", "2i", 0.0274, 0.5038, 0.3035], ["H", "2i", 0.0439, 0.8705, 0.0454], ["H", "2i", 0.0817, 0.7096, 0.6899], ["H", "2i", 0.0412, 0.2357, 0.4867], ["H", "2i", 0.1276, 0.8482, 0.9146], ["H", "2i", 0.0823, 0.2793, 0.1839], ["H", "2i", 0.2385, 0.3606, 0.2687], ["H", "2i", 0.2652, 0.1113, 0.0477], ["H", "2i", 0.2434, 0.4565, 0.9739], ["H", "2i", 0.2301, 0.935, 0.5106], ["H", "2i", 0.266, 0.7835, 0.2716], ["H", "2i", 0.296, 0.4795, 0.564], ["H", "2i", 0.3668, 0.1885, 0.5634], ["H", "2i", 0.3853, 0.1478, 0.8644], ["H", "2i", 0.4006, 0.4749, 0.1626], ["O", "2i", 0.0334, 0.0276, 0.8035], ["O", "2i", 0.1163, 0.9402, 0.3558], ["O", "2i", 0.0933, 0.2682, 0.0055], ["O", "2i", 0.4141, 0.6179, 0.5729], ["N", "2i", 0.0253, 0.358, 0.6244], ["N", "2i", 0.0534, 0.0105, 0.7131], ["N", "2i", 0.2365, 0.4036, 0.5579], ["N", "2i", 0.4397, 0.1782, 0.4065], ["N", "2i", 0.467, 0.8678, 0.7521]], "relaxed_in": "r²SCAN+rVV10", "starting_structure": "a measured one from the Crystallography Open Database"}, "values": {"refractive_index_at_long_wavelengths": 1.84, "electronic_permittivity": 3.38, "refractive_index_at_589_nm": 1.94, "refractive_index_at_589_nm_by_polarisation": {"at 36° from a": 1.65, "nearly perpendicular to the ac plane": 1.82, "at 38° from c": 2.3}, "birefringence_at_long_wavelengths": 0.499, "birefringence_at_589_nm": 0.659, "abbe_number": null, "onset_of_direct_absorption_at_1_per_μm_eV": 3.21, "onset_above_band_gap_eV": 1.26, "onset_of_direct_absorption_at_10_per_μm_eV": 3.36, "direct_absorption_at_589_nm_per_μm": 0.097, "efficiency_of_an_ideal_solar_cell_0.5_μm_thick_by_direct_absorption_percent": 4.7}, "ground_state": {"method": "r²SCAN+rVV10", "program": "dft", "energy_above_hull_meV_per_atom": 326, "magnetic_order": "none"}, "notes_on_the_results": {"notes": ["Every transition is moved up by 0.72 eV, which makes the least direct gap 1.95 eV, as in HSE06. That is also its band gap.", "The transition across r²SCAN+rVV10's least direct gap, at the zone-boundary point k = (0.5, 0, 0), is forbidden or nearly so: its Kane energy 2|p|²/m is under 0.01 eV. The first transition at that point whose mean Kane energy is 1 eV or more lies 1.42 eV higher.", "Direct absorption that is under 1 per μm, but can still matter in a thick piece, begins at the least direct gap of 1.95 eV.", "Some polarisation reaches 1 per μm at 2.72 eV, but from 2.81 to 3.19 eV none does, and only at 3.51 eV do they all. The first polarisation lies at 37° from c and the last at 45° from a, 74° apart. In between, the strongest absorption falls back to 0.00 per μm, at 2.98 eV.", "Up to 9 eV, the mean ε₂, smoothed by 0.1 eV, has 5 peaks, of which the lowest in energy and the most prominent are 4.5 at 3.9 eV, 2.5 at 5.4 eV, 1.7 at 6.3 eV and 1.8 at 7.8 eV.", "Light of 589 nm lies above the direct gap, so the index there is the real part of a complex one, which we haven't tested and which can change fast with the wavelength. The mean index rises by 0.1048 from 656 to 486 nm, for an Abbe number of 9.0, which doesn't count, since the crystal absorbs at or near those wavelengths.", "Sunlight (AM1.5G) offers 15.8 mA/cm² above the band gap of 1.95 eV, of which a film 500 nm thick on a mirror, with no reflection at its front, absorbs 3.1. With only the radiative loss of a perfect absorber with that gap, a film's efficiency would be 4.7%.", "A weaker band lies below the main absorption, and the onset at 1 per μm may be either's.", "The remaining notes are on the crystal's structure and ground state.", "In our tests on crystals of molecules, so narrow a gap in r²SCAN+rVV10 was typically 25 to 40% narrower than HSE06's, which may itself be too narrow."]}, "run_times": {"this_property": ["HSE06 single point with band energies (76 atoms, 12 k-points, bands at 4 k-points): 77 s on 32 vCPUs (Intel Xeon).", "r²SCAN+rVV10 single point with independent-particle optics (76 atoms, 28 k-points, 296 bands, k·p interpolation between the k-points): 1.9 min on 16 vCPUs (Intel Xeon).", "r²SCAN+rVV10 single point with independent-particle optics (76 atoms, 28 k-points, 1 k-point for the optics, 90 empty bands): 52 s on 16 vCPUs (Intel Xeon).", "Together these used 85 vCPU-minutes."]}}